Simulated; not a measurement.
{"formula": "Ca5In2N4", "space_group": "Cmce", "property": "surface energy and work function", "of": {"face": "(0 1 0)", "terminations": ["N, with Ca at 0.42 Å beneath it as cut", "Ca, with InN at 0.40 Å beneath it as cut"]}, "method": {"name": "r²SCAN on a slab", "program": "dft", "known_error": "In our r²SCAN tests on four faces of Fe and Ni, work functions were 0.25 to 1.0 eV too low, and Fe's mean surface energy matched measurement; other magnets' are untested."}, "notes": ["The slab was started in the crystal's magnetic order, and no other was tried at the face.", "The surface stress is rough: in our test on one face of a metal, it went from 0.8 to 1.9 N/m with the mesh and the thickness.", "The cut breaks 8.3 Ca–N (2.36 to 2.54 Å) and 2.8 In–N (2.15 Å) bonds per nm², for the two new faces together.", "The slab's two sides differ, so its energy and stress are their means, and any pair of numbers is in the order of the terminations.", "The slab is bare and stoichiometric. A learned potential (PET-OMat) chose its cut and starting positions, from which r²SCAN relaxed it, with its middle held. A reconstruction may have been missed, and no other thickness was tried."], "caution": "Some of these results are doubtful; see the notes after them.", "values": {"mean_surface_energy_J_per_m2": 1.04, "work_function_eV": [3.12, 3.04], "mean_tensile_surface_stress_averaged_over_directions_N_per_m": 0.8, "outer_atoms_move_out_from_slab_middle_A": [{"N": -0.42}, {"Ca": -0.13}]}, "structure": {"cell": {"a": 4.876, "b": 11.561, "c": 14.76}, "sites": [["Ca", "4a", 0, 0, 0], ["Ca", "8f", 0, 0.1263, 0.326], ["Ca", "8f", 0, 0.2309, 0.5753], ["In", "8f", 0, 0.0919, 0.8043], ["N", "8f", 0, 0.0913, 0.1543], ["N", "8f", 0, 0.1944, 0.926]], "relaxed_in": "r²SCAN", "starting_structure": "a guess, made by putting other elements into another crystal's structure, and relaxing or resizing it with learned potentials", "slab": {"atoms": 44, "thickness_A": 11.6, "surface_cell": {"a": 4.88, "b": 14.76, "gamma": 90.0}}}, "ground_state": {"method": "r²SCAN", "program": "dft", "energy_above_hull_meV_per_atom": 8, "magnetic_order": "ferromagnetic", "kind_of_order_is_decided_in_this_method": false}, "notes_on_the_results": {"notes": ["The final run, on a finer mesh than the relaxation's, leaves forces of up to 0.10 eV/Å, so the moves are rough.", "Another cut of this face gives 1.09 J/m².", "The remaining notes are on the crystal's structure and ground state.", "The magnetic order is undecided, since a rougher run with opposed spins, which are slight within the atomic spheres, ended near or below parallel spins and wasn't followed up. DFT often gives a metal weak moments that the real one lacks, so this one's may not be real."]}, "run_times": {"this_property": ["The learned potential PET-OMat, first guess at the structure, which DFT may not use (22 atoms): 12 s on 4 vCPUs (AMD EPYC).", "The learned potential PET-OMat, screening and relaxations of candidate slabs, 4 runs: from 27 s (at most 96 atoms, 1 face) to 8.9 min (at most 96 atoms, 12 faces) on 16 vCPUs, summing to 13 min.", "r²SCAN relaxation in a fixed cell, 6 runs (spin-polarised, cell with vacuum): from 74 s (22 atoms, 64 k-points, 5 steps) to 12 min (110 atoms, 12 k-points, 8 steps) on 16 vCPUs (Intel Xeon), summing to 38 min.", "r²SCAN single point, 7 runs (spin-polarised): from 48 s (22 atoms, 576 k-points) to 7.8 min (110 atoms, 20 k-points, cell with vacuum) on 16 vCPUs, summing to 28 min.", "Together these used 21 vCPU-hours.", "These runs were for 4 cuts of its faces together."]}}